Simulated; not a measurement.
{"formula": "Hf10NbAlSb4", "space_group": "I422", "property": "orbital make-up of the electronic states", "method": {"name": "r²SCAN, with Löwdin's projections of the states", "program": "our DFT code", "known_error": "In our tests on 61 crystals, our DFT code and VASP agreed within 0.05 eV on a centre and 1 point on a share nine times in ten, but another choice of orbitals often changes a share by 10 to 60% of itself, and typically moves a centre by 0.1 eV, or by 0.3 for an early metal's d and 0.7 for a metal's p."}, "notes": ["Our DFT code projects the states on free atoms' orbitals, made orthogonal by Löwdin's method, and our own script averages over energy, so counts and shares are approximate.", "A shell's centre is the mean energy of the middle 80% of its filled states, over all its element's atoms, and its marks are the means around their 10% and 90% points. Its count includes its share of the bonds, so a formally empty shell has one too.", "Energies are from the Fermi level, and states are counted down to −17 eV. A shell may have gaps between its marks, so its centre is a mean and needn't be a level. Weight in a distant band can pull a mark far out, and the centre too.", "Densities of states are of both spins, and are converged to about 5%, except beside narrow peaks and in dips. Those at the Fermi level are averaged over about 0.1 eV, so beside a steep edge they take in its tail.", "The rest of the states lies in shells that aren't named, such as most elements' outer s, or in no orbital, as between the atoms. Most metals' empty p shells aren't projected on, so their neighbours' counts and shares take in part of that weight.", "These states are calculated without spin–orbit coupling, which would split Hf 5d and Sb 5p."], "values": {"filled_shells": {"Hf 5d": {"electrons_per_atom": 3.1, "centre_eV": -1.86, "lower_mark_eV": -5.6, "upper_mark_eV": -0.3}, "Nb 4d": {"electrons_per_atom": 4.4, "centre_eV": -1.76, "lower_mark_eV": -3.6, "upper_mark_eV": -0.5}, "Al 3p": {"electrons_per_atom": 2.4, "centre_eV": -2.4, "lower_mark_eV": -4.9, "upper_mark_eV": -0.8}, "Sb 5s": {"electrons_per_atom": 1.4, "centre_eV": -10.5, "lower_mark_eV": -11.2, "upper_mark_eV": -7.7}, "Sb 5p": {"electrons_per_atom": 3.6, "centre_eV": -3.91, "lower_mark_eV": -5.7, "upper_mark_eV": -1.9}}, "states_at_the_fermi_level_per_eV_per_atom": 0.76, "mean_states_per_eV_per_atom_in_ranges_from_the_fermi_level": {"−1.5 to 0 eV": 0.86, "−0.3 to 0 eV": 0.94, "0 to 0.3 eV": 0.75, "0 to 1.5 eV": 0.59}, "shares_at_the_fermi_level_percent": {"Hf 5d": 76, "Nb 4d": 7, "Sb 5p": 4, "Al 3p": 2, "Sb 5s": 1, "the rest": 10}, "states_at_the_fermi_level_per_eV_per_atom_of_its_element": {"Hf 5d": 0.94, "Nb 4d": 0.86, "Al 3p": 0.28, "Sb 5s": 0.018, "Sb 5p": 0.11}}, "structure": {"cell": {"a": 11.037, "c": 5.581}, "sites": [["Hf", "4c", 0, 0.5, 0], ["Hf", "16k", 0.0759, 0.2149, 0.244], ["Nb", "2a", 0, 0, 0], ["Al", "2b", 0, 0, 0.5], ["Sb", "8j", 0.1634, 0.6634, 0.25]], "relaxed_in": "r²SCAN", "starting_structure": "a calculated one, made by putting other elements into a structure from the Materials Project or the Crystallography Open Database and relaxing it with the learned potential PET-OMat"}, "ground_state": {"method": "r²SCAN", "program": "our DFT code", "energy_above_hull_meV_per_atom": 50, "magnetic_order": "none"}, "notes_on_the_results": {"notes": ["Within 1.5 eV of the Fermi level the density of states, per eV and atom and averaged over about 0.1 eV, is highest (1.14) at −0.30 eV. It stays above half of that from −1.28 to +0.33 eV. Within 1.5 eV of the Fermi level it is lowest (0.40) at +0.55 eV."]}, "run_times": {"this_property": ["Our DFT code, r²SCAN single point with density of states (16 atoms, 7×7×7 k-mesh, 13×13×13 k-mesh for the density of states): 5.2 min on 16 vCPUs (Intel Xeon)."]}}